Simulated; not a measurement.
{"formula": "Ta", "space_group": "Im-3m", "property": "sound speeds, the Debye temperature, and rough estimates of the thermal conductivity", "method": {"name": "Christoffel's equation for sound, starting from the crystal as relaxed in LAK", "program": "VASP 6.6.1", "run_in": "LAK", "by_quantity": ["Debye temperature, longitudinal speed of sound, transverse speed of sound: LAK, from the elastic constants"], "in_general": "The elastic constants, from strained cells in the ground state's own method, give the speeds and the Debye temperature. Cahill's model gives the conductivity of a glass, and Slack's formula a rough one for the crystal, with no scattering calculated and the anharmonicity guessed from Poisson's ratio. In our test on 51 measured crystals, with r²SCAN's elastic constants, Slack's was typically off by a factor of 2.6, either way. The ground state's own program gives the stresses. Our own scripts fit the elastic constants to them, and apply the published formulas."}, "structure": {"cell": {"a": 3.356}, "sites": [["Ta", "2a", 0, 0, 0]], "relaxed_in": "LAK", "starting_structure": "a measured one from the Crystallography Open Database"}, "values": {"longitudinal_sound_speed_of_a_polycrystal_in_km/s": 4.21, "shear_sound_speed_of_a_polycrystal_in_km/s": 2.03, "Debye_mean_of_the_sound_speeds_in_km/s": 2.26, "highest_sound_speed_in_any_direction_in_km/s": 4.43, "lowest_sound_speed_in_any_direction_in_km/s": 1.61, "acoustic_impedance_of_a_polycrystal_in_MRayl": 66.9, "Debye_temperature_from_the_elastic_constants_in_K": 253, "least_lattice_thermal_conductivity_at_300_K_by_Cahill's_model_in_W/(m_K)": 0.61, "lattice_thermal_conductivity_at_300_K_by_Slack's_formula_in_W/(m_K)": null}, "notes_on_the_results": {"notes": ["Sound, from the elastic constants by VASP's LAK: in a polycrystal 4.21 km/s lengthwise and 2.03 in shear, from a bulk modulus of 194 GPa, a shear modulus of 65.5 GPa and a density of 15.90 g/cm³. Its acoustic impedance is 66.9 MRayl.", "The three waves' speeds in km/s are 3.96, 2.36 and 2.36 along a. Over all directions they range from 1.61 to 4.43.", "Debye temperature: 253 K, from a mean speed of 2.26 km/s, which is over the single crystal's directions and weights the slowest waves most.", "Cahill's model gives 0.61 W/(m K) at 300 K for the conductivity that its lattice would have as a glass, which is roughly the least that it could have.", "In LAK it is a metal, whose electrons carry and scatter heat, so Slack's estimate is left out."]}, "run_times": {"this_calculation": ["The learned potential PET-OMat, finite-difference Hessian to precondition DFT's relaxation, 2 runs (1 atom): 1 s each on 4 vCPUs (AMD EPYC).", "VASP, LAK relaxation in a fixed cell for the elastic constants, 2 runs (1 atom, 28×28×28 k-mesh, 1 step): 2.5 to 2.9 min each on 16 vCPUs.", "Together these used 86 vCPU-minutes."]}}